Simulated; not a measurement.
{"formula": "CuF3", "space_group": "P6_322", "property": "electric field gradients and quadrupole couplings", "method": {"name": "r²SCAN", "program": "dft", "known_error": "In our tests on 74 crystals, none a known magnet or with a U, 83 quadrupole couplings lay typically 10% from the measured ones, but small ones can be far off, and in four salts with nearly degenerate d orbitals Fe's Mössbauer splittings were mostly 1.6 to 3 times too large."}, "notes": ["The gradients are for atoms at rest. Vzz is the tensor's principal value of largest size. A coupling is the size of eQVzz/h, for the isotope's tabulated quadrupole moment Q (Stone, IAEA, INDC(NDS)-0833, 2021).", "The gradients are those of the magnetic state, whose order, uneven filling of the orbitals or slight distortion can give a site a gradient or an asymmetry that the structure's symmetry forbids. Where it makes a site's atoms differ, the largest is given. An NQR line leaves out the hyperfine field of that order, which would split it.", "The remaining notes are on the crystal's structure and ground state.", "r²SCAN can choose the wrong magnetic order, or give one to a crystal that really has none."], "caution": "The crystal's structure or ground state is in some doubt; see the notes after the results.", "values": {"sites": {"Cu": {"Vzz_1e21_V_per_m2": -0.027, "asymmetry": 0.0, "Vzz_axis": "along c", "isotope": "63Cu", "quadrupole_coupling_size_MHz": 0.145, "highest_NQR_line_MHz": 0.073}, "F": {"Vzz_1e21_V_per_m2": 20.2, "asymmetry": 0.39}}}, "structure": {"cell": {"a": 4.673, "c": 4.417}, "sites": [["Cu", "2c", "1/3", "2/3", 0.25], ["F", "6g", 0.6551, 0, 0]], "relaxed_in": "r²SCAN", "starting_structure": "a guess, made by putting other elements into another crystal's structure, and relaxing or resizing it with learned potentials"}, "ground_state": {"method": "r²SCAN", "program": "dft", "energy_above_hull_meV_per_atom": 21, "magnetic_order": "antiferromagnetic"}, "notes_on_the_results": {"notes": ["By Löwdin's projections, Cu's d orbitals hold 8.77 electrons, and dxy + dx²−y² − (dxz + dyz)/2 − dz² is +0.02, with z along the axis of Vzz. These counts move charge from anions to cations, so they compare only between sites with like neighbours, and to about 0.03 electron. A positive imbalance makes Vzz more positive, but uneven p orbitals, which aren't counted, often outweigh it.", "The remaining notes are on the crystal's structure and ground state.", "The crystal lies 21 meV per atom above another structure of this formula, one from our own calculations in space group R-3c.", "Without a U, the gap in r²SCAN of a compound with moments on an open d shell can be several times too narrow."]}, "run_times": {"this_property": ["r²SCAN single point with electric field gradients (8 atoms, 576 k-points, spin-polarised): 32 s on 4 vCPUs (AMD EPYC).", "r²SCAN single point (8 atoms, 576 k-points, spin-polarised): 35 s on 4 vCPUs (AMD EPYC).", "Together these used 4.5 vCPU-minutes."]}}